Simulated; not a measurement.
{"formula": "Y2SiTe", "space_group": "R3m", "property": "relaxed structure and formation energy", "method": {"name": "r²SCAN+rVV10", "program": "dft"}, "notes": ["A learned potential took the relaxation's first steps, and DFT finished it. No distortion of lower symmetry was looked for, except any that an order of spins or orbitals brings, so the crystal may be unstable against one.", "The values with spin–orbit coupling rest on a further run, with no atom moved. All the others leave it out.", "The hull is built from a list of measured and predicted phases of these elements, in the same method. Most of those were relaxed by a learned potential and then loosely by DFT, which in a few left the potential's cell as it was.", "In our tests the cohesive energies of 22 transition metals missed by 0.4 eV per atom on average, and a compound carries its elements' errors in proportion.", "The states at the Fermi level are averaged over about 0.1 eV.", "A label such as Y1 counts that element's sites, in the structure's order.", "The formation energy is relative to hcp Y (ferromagnetic in r²SCAN+rVV10, unlike the real metal; the moments lower that metal by about 40 meV per Y atom), diamond Si and trigonal Te."], "caution": "Some of these results are doubtful; see the notes after them.", "structure": {"cell": {"a": 4.186, "c": 21.791}, "sites": [["Y", "3a", 0, 0, 0], ["Y", "3a", 0, 0, 0.1904], ["Si", "3a", 0, 0, 0.5937], ["Te", "3a", 0, 0, 0.763]], "relaxed_in": "r²SCAN+rVV10", "before_relaxation": {"source": "a calculated one from the Alexandria database", "space_group": "R3m", "cell": {"a": 4.21, "c": 21.734}, "sites": [["Y", "3a", 0, 0, 0], ["Y", "3a", 0, 0, 0.1907], ["Si", "3a", 0, 0, 0.5939], ["Te", "3a", 0, 0, 0.763]]}}, "values": {"formation_energy_eV_per_atom": -1.23, "energy_above_hull_meV_per_atom": 96, "cohesive_energy_eV_per_atom": 5.23, "band_gap_eV": 0.0, "states_at_fermi_level_per_eV_per_atom": 0.1, "unenhanced_sommerfeld_coefficient_mJ_per_K2_per_mol_of_atoms": 0.23, "density_g_per_cm3": 5.02, "volume_Å3_per_atom": 27.56, "magnetic_order": "none", "formation_energy_with_spin_orbit_eV_per_atom": -1.226, "band_gap_with_spin_orbit_eV": 0.0, "states_at_fermi_level_with_spin_orbit_per_eV_per_atom": 0.11, "dimensions_of_bonding": 3, "is_polar": true, "nearest_neighbours_Å": {"Y–Si": 2.86, "Y–Te": 3.17}, "neighbours": {"Y1": "3 Si at 2.89 Å and 3 Te at 3.20 Å", "Y2": "3 Si at 2.86 Å and 3 Te at 3.17 Å", "Si": "6 Y (3 at 2.86 and 3 at 2.89 Å) [octahedron, angles 87 to 94°]", "Te": "6 Y (3 at 3.17 and 3 at 3.20 Å) [TeY₆ trigonal prism]"}, "shortest_distances_of_other_pairs_Å": {"Y–Y": 3.94}, "lowest_mixture_of_other_formulas": [{"formula": "Y3SiTe2", "space_group": "Fddd", "share_of_atoms": 0.75, "formation_energy_eV_per_atom": -1.46, "structure_is_by_analogy": true}, {"formula": "YSi", "space_group": "Cmcm", "share_of_atoms": 0.25, "formation_energy_eV_per_atom": -0.925, "structure_is_from": "the Materials Project"}], "energy_above_that_mixture_meV_per_atom": 96}, "notes_on_the_results": {"notes": ["Through its 3 Te, each Y shares a face with 1 Y, and corners with 12 Y (Y–Te–Y 82 to 135°). That count leaves out Si.", "Another structure of this formula, one from Alexandria in space group R-3m, lies 79 meV per atom below the crystal. That structure has a formation energy of −1.309 eV per atom and 27.2 Å³ per atom, and is listed with 4 atoms in its primitive cell. On its own mesh of k-points, that structure's gap is zero in r²SCAN+rVV10.", "No lower state came from starting with parallel spins.", "It has no gap, as the valence and conduction bands overlap, by at least 0.25 eV.", "With spin–orbit coupling it has no gap, as the valence and conduction bands overlap by at least 0.27 eV. Without it there is none, as they overlap by at least 0.25 eV. The two overlaps come from different k-points, so a change in them needn't all be the coupling's."], "on_the_method": {"known_error": "On compounds with a large volume per atom in our tests, it missed measured formation enthalpies by 0.06 eV per atom and volumes by 1.7% on average. Its competing phases and elements may have used any of our builds. Put on one zero, their energies agreed within 0.13 meV per atom in nine of ten, but about one magnetic run in fifty ended in another state."}}, "run_times": {"relaxation_and_ground_state": ["The learned potential PET-MAD, first guess at the structure, which DFT may not use (4 atoms): 14 s on 4 vCPUs (AMD EPYC).", "r²SCAN+rVV10 single point, 4 runs (4 atoms): from 7 s (338 k-points, light settings) to 15 s (338 k-points, spin-polarised, light settings) on 4 vCPUs (Intel Xeon), summing to 46 s.", "r²SCAN+rVV10 relaxation (4 atoms, 392 k-points, 5 steps): 18 s on 4 vCPUs (Intel Xeon).", "r²SCAN+rVV10 relaxation (4 atoms, 2,048 k-points, 4 steps): 19 s on 16 vCPUs (Intel Xeon).", "r²SCAN+rVV10 single point with band energies, 2 runs (4 atoms, 500 k-points): 15 s (bands at 16 k-points) and 20 s (bands at 213 k-points) on 4 vCPUs (Intel Xeon).", "r²SCAN+rVV10 single point with band energies (4 atoms, 500 k-points, bands at 663 k-points): 12 s on 16 vCPUs (Intel Xeon).", "r²SCAN+rVV10 single point with density of states (4 atoms, 1,372 k-points): 29 s on 4 vCPUs (Intel Xeon).", "r²SCAN+rVV10+SOC single point with density of states (4 atoms, 1,372 k-points): 23 s on 16 vCPUs (Intel Xeon).", "r²SCAN+rVV10+SOC single point with band energies (4 atoms, 1,372 k-points, bands at 9 k-points): 23 s on 16 vCPUs (Intel Xeon).", "Together these used 30 vCPU-minutes."]}}